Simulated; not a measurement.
{"formula": "Ba2Gd(CO3)2F3", "space_group": "Pbcn", "property": "a calculation that gave no result", "of": {"calculation": "magnetocrystalline anisotropy", "settings": {"functional": "r2SCAN", "self-consistent": true}}, "method": {"name": "magnetocrystalline anisotropy, for the crystal as relaxed in r²SCAN", "program": "dft"}, "notes": ["The remaining notes are on the crystal's structure and ground state.", "The gap in r²SCAN is typically 20 to 30% too narrow, by our tests.", "r²SCAN can choose the wrong magnetic order, or give one to a crystal that really has none."], "caution": "The crystal's structure or ground state is in some doubt; see the notes after the results.", "structure": {"cell": {"a": 9.521, "b": 6.97, "c": 11.871}, "sites": [["Ba", "8d", 0.1201, 0.2393, 0.0712], ["Gd", "4c", 0, 0.7734, 0.25], ["C", "8d", 0.1944, 0.4791, 0.3219], ["O", "8d", 0.0888, 0.4803, 0.8861], ["O", "8d", 0.1897, 0.4585, 0.7191], ["O", "8d", 0.2025, 0.1181, 0.8583], ["F", "4c", 0, 0.1059, 0.25], ["F", "8d", 0.0956, 0.1493, 0.5756]], "relaxed_in": "r²SCAN", "starting_structure": "a measured one from the Crystallography Open Database"}, "ground_state": {"method": "r²SCAN", "program": "dft", "energy_above_hull_meV_per_atom": 0, "magnetic_order": "ferromagnetic", "kind_of_order_is_decided_in_this_method": false}, "notes_on_the_results": {"notes": ["The anisotropy is not settled, since the spins' response to spin–orbit coupling comes out unstable. An unstable response may be the method's fault, or the calculated collinear order may be no minimum.", "The remaining notes are on the crystal's structure and ground state.", "The magnetic order is undecided, since the lowest states are too close to rank with confidence."]}, "run_times": {"this_calculation": ["r²SCAN single point with force-theorem magnetic anisotropy, stopped by an error, 3 runs (56 atoms, 18 k-points, spin-polarised): 3.5 to 6.0 min each on 16 vCPUs (AMD EPYC), summing to 13 min."]}}